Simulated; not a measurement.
{"formula": "Rb2Pb(SeO4)2", "space_group": "R-3m", "property": "band gap", "method": {"name": "HSE06, without phonons or spin–orbit coupling, but for the values that name the coupling", "program": "dft", "known_error": "In our tests on 56 compounds of Tl, Pb or Bi, HSE06 without spin–orbit coupling missed the measured gap by 0.5 eV on average, and was usually too wide."}, "notes": ["HSE06's band edges were sought on its k-mesh, at points where the ground state's bands lie at or near their edges, and where its own levels pointed to a narrower gap. So a place that symmetry doesn't fix is usually taken from those bands, and is only rough.", "The change that spin–orbit coupling makes to the gap is from HSE06 made self-consistent with it.", "In our tests on 16 gaps under 4 eV, HSE06 with the coupling was 0.2 eV narrower than measured on average, and it can be 1 eV narrower in an ionic crystal.", "Coordinates of k are in the reciprocal axes of the conventional cell."], "structure": {"cell": {"a": 5.783, "c": 21.987}, "sites": [["Rb", "6c", 0, 0, 0.1988], ["Pb", "3a", 0, 0, 0], ["Se", "6c", 0, 0, 0.3975], ["O", "6c", 0, 0, 0.3232], ["O", "18h", 0.1556, 0.8444, 0.5771]], "relaxed_in": "r²SCAN", "starting_structure": "a calculated one from the Materials Cloud three-dimensional crystals database, as copied in the data set Massive Atomic Diversity"}, "values": {"band_gap_eV": 5.27, "gap_type": "indirect", "valence_top_at": "near k = (0.29, 0.36, 0.85)", "conduction_bottom_at": "zone-boundary point k = (0, 0, 1.5)", "least_direct_gap_eV": 5.68, "least_direct_gap_at": "zone-boundary point k = (0.5, 0, 0.5)", "band_gap_with_spin_orbit_eV": 4.85, "least_direct_gap_with_spin_orbit_eV": 5.23}, "ground_state": {"method": "r²SCAN", "program": "dft", "energy_above_hull_meV_per_atom": 0, "band_gap_eV": 4.29, "band_gap_with_spin_orbit_eV": 3.92, "magnetic_order": "none"}, "run_times": {"this_property": ["HSE06 single point with band energies, 2 runs (13 atoms, 25 k-points): 9 s (bands at 3 k-points) and 12 s (bands at 4 k-points) on 16 vCPUs (AMD EPYC).", "HSE06+SOC single point with band energies (13 atoms, 25 k-points, bands at 3 k-points): 70 s on 16 vCPUs (AMD EPYC).", "Together these used 24 vCPU-minutes."]}}